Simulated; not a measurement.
{"series": "Ions by the loss of Cl from SnCl₃₋ₙ(NMe2)ₙ, in the gas", "what_changes": "the number of Cl ligands that NMe2 replaces, n", "about": "These values are gathered from the members' own records, and the series may have further members that aren't given here. A pair of members is compared in the methods that have both. The methods disagree on it if two put it in opposite orders, each by more than any stated margin, and it's otherwise too close to tell if one is within that margin. Signs are counted likewise. A percentage is null where the mean size is within the margin. Agreement between methods doesn't show that they're right.", "quantities": [{"quantity": "the threshold at 0 K of dissociative attachment, with the electron on what is lost, in eV", "methods_and_checks": ["A threshold is the least energy that an electron has to bring for the parts at rest, with no barrier or resonance calculated, and a negative one means that the step gives out energy. Single points in PySCF, in a triple-zeta basis with diffuse functions (quadruple zeta for CCSD(T)), on ωB97X-D3(BJ) structures, with a shared spin–orbit shift and, unless the value is vertical, zero-point energy. A member may never have been made. Each ion has the lowest form that any start reached. Other isomers weren't searched for, and may lie lower. Thresholds of attachment aren't checked against measurements."], "members": [{"member": "e⁻ + SnCl3 → SnCl2 + Cl⁻", "ωB97M-V": -1.74, "PBE0-D3(BJ)": -1.61, "r²SCAN-D4": -1.56, "B2GP-PLYP-D3(BJ)": -1.77, "CCSD(T)": -1.76}, {"member": "e⁻ + SnCl2(NMe2) → SnCl(NMe2) + Cl⁻", "ωB97M-V": -1.37, "PBE0-D3(BJ)": -1.22, "r²SCAN-D4": -1.14, "B2GP-PLYP-D3(BJ)": -1.41, "CCSD(T)": -1.46}, {"member": "e⁻ + SnCl(NMe2)2 → Sn(NMe2)2 + Cl⁻", "ωB97M-V": -1.32, "PBE0-D3(BJ)": -1.12, "r²SCAN-D4": -1.02, "B2GP-PLYP-D3(BJ)": -1.31}], "agreement": {"margin": 0.05, "all methods": {"on_each_member's_sign": {"agree": 3, "disagree": 0}, "on_each_pair's_order": {"agree": 2, "disagree": 0, "too_close_to_tell": 1}}, "PBE0-D3(BJ) against ωB97M-V": {"on_each_member's_sign": {"agree": 3, "disagree": 0}, "on_each_pair's_order": {"agree": 2, "disagree": 0, "too_close_to_tell": 1}, "mean_difference": 0.16, "mean_absolute_difference_as_percent_of_the_mean_size": 10.8, "mean_absolute_difference_in_changes_between_members_as_percent_of_their_mean_size": 16.7}, "r²SCAN-D4 against ωB97M-V": {"on_each_member's_sign": {"agree": 3, "disagree": 0}, "on_each_pair's_order": {"agree": 2, "disagree": 0, "too_close_to_tell": 1}, "mean_difference": 0.237, "mean_absolute_difference_as_percent_of_the_mean_size": 16.0, "mean_absolute_difference_in_changes_between_members_as_percent_of_their_mean_size": 28.6}, "B2GP-PLYP-D3(BJ) against ωB97M-V": {"on_each_member's_sign": {"agree": 3, "disagree": 0}, "on_each_pair's_order": {"agree": 2, "disagree": 0, "too_close_to_tell": 1}, "mean_difference": -0.02, "mean_absolute_difference_as_percent_of_the_mean_size": 1.8, "mean_absolute_difference_in_changes_between_members_as_percent_of_their_mean_size": 11.9}, "CCSD(T) against ωB97M-V": {"on_each_member's_sign": {"agree": 2, "disagree": 0}, "on_each_pair's_order": {"agree": 1, "disagree": 0}, "mean_difference": -0.055, "mean_absolute_difference_as_percent_of_the_mean_size": 3.5, "mean_absolute_difference_in_changes_between_members_as_percent_of_their_mean_size": 18.9}}}, {"quantity": "the threshold at 0 K of dissociative ionisation, in eV", "methods_and_checks": ["A threshold is the least energy that an electron has to bring for the parts at rest, with no barrier or resonance calculated, and a negative one means that the step gives out energy. Single points in PySCF, in a triple-zeta basis with diffuse functions (quadruple zeta for CCSD(T)), on ωB97X-D3(BJ) structures, with a shared spin–orbit shift and, unless the value is vertical, zero-point energy. A member may never have been made. Each ion has the lowest form that any start reached. Other isomers weren't searched for, and may lie lower. The check that follows covers only the members that are marked as within it. On 16 measured thresholds of dissociative ionisation (of halomethanes, three hydrides and three carbonyls), ωB97M-V is off by a mean of 0.25 eV (2.1%), which passes the limit of 3% that was set beforehand, as do its trends."], "members": [{"member": "e⁻ + SnCl3 → SnCl2⁺ + Cl + 2 e⁻", "ωB97M-V": 11.79, "PBE0-D3(BJ)": 11.76, "r²SCAN-D4": 11.83, "B2GP-PLYP-D3(BJ)": 11.71, "CCSD(T)": 11.77}, {"member": "e⁻ + SnCl2(NMe2) → SnCl(NMe2)⁺ + Cl + 2 e⁻", "note": "SnCl(NMe2)⁺ keeps 1 imaginary mode, of up to 70i cm⁻¹, which pushing the atoms that way didn't remove.", "ωB97M-V": 10.07, "PBE0-D3(BJ)": 10.05, "r²SCAN-D4": 10.17, "B2GP-PLYP-D3(BJ)": 10.0, "CCSD(T)": 10.07}, {"member": "e⁻ + SnCl(NMe2)2 → Sn(NMe2)2⁺ + Cl + 2 e⁻", "ωB97M-V": 9.38, "PBE0-D3(BJ)": 9.36, "r²SCAN-D4": 9.44, "B2GP-PLYP-D3(BJ)": 9.26}], "agreement": {"margin": 0.05, "all methods": {"on_each_member's_sign": {"agree": 3, "disagree": 0}, "on_each_pair's_order": {"agree": 3, "disagree": 0}}, "PBE0-D3(BJ) against ωB97M-V": {"on_each_member's_sign": {"agree": 3, "disagree": 0}, "on_each_pair's_order": {"agree": 3, "disagree": 0}, "mean_difference": -0.0233, "mean_absolute_difference_as_percent_of_the_mean_size": 0.2, "mean_absolute_difference_in_changes_between_members_as_percent_of_their_mean_size": 0.4}, "r²SCAN-D4 against ωB97M-V": {"on_each_member's_sign": {"agree": 3, "disagree": 0}, "on_each_pair's_order": {"agree": 3, "disagree": 0}, "mean_difference": 0.0667, "mean_absolute_difference_as_percent_of_the_mean_size": 0.6, "mean_absolute_difference_in_changes_between_members_as_percent_of_their_mean_size": 2.5}, "B2GP-PLYP-D3(BJ) against ωB97M-V": {"on_each_member's_sign": {"agree": 3, "disagree": 0}, "on_each_pair's_order": {"agree": 3, "disagree": 0}, "mean_difference": -0.09, "mean_absolute_difference_as_percent_of_the_mean_size": 0.9, "mean_absolute_difference_in_changes_between_members_as_percent_of_their_mean_size": 2.1}, "CCSD(T) against ωB97M-V": {"on_each_member's_sign": {"agree": 2, "disagree": 0}, "on_each_pair's_order": {"agree": 1, "disagree": 0}, "mean_difference": -0.01, "mean_absolute_difference_as_percent_of_the_mean_size": 0.1, "mean_absolute_difference_in_changes_between_members_as_percent_of_their_mean_size": 1.2}}}, {"quantity": "the threshold at 0 K of dissociative attachment, with the electron on what remains, in eV", "methods_and_checks": ["A threshold is the least energy that an electron has to bring for the parts at rest, with no barrier or resonance calculated, and a negative one means that the step gives out energy. Single points in PySCF, in a triple-zeta basis with diffuse functions (quadruple zeta for CCSD(T)), on ωB97X-D3(BJ) structures, with a shared spin–orbit shift and, unless the value is vertical, zero-point energy. A member may never have been made. Each ion has the lowest form that any start reached. Other isomers weren't searched for, and may lie lower. Thresholds of attachment aren't checked against measurements."], "members": [{"member": "e⁻ + SnCl3 → SnCl2⁻ + Cl", "ωB97M-V": 0.25, "PBE0-D3(BJ)": 0.3, "r²SCAN-D4": 0.36, "B2GP-PLYP-D3(BJ)": 0.18, "CCSD(T)": 0.19}, {"member": "e⁻ + SnCl2(NMe2) → SnCl(NMe2)⁻ + Cl", "ωB97M-V": 1.34, "PBE0-D3(BJ)": 1.42, "r²SCAN-D4": 1.54, "B2GP-PLYP-D3(BJ)": 1.31, "CCSD(T)": 1.23}, {"member": "e⁻ + SnCl(NMe2)2 → Sn(NMe2)2⁻ + Cl", "ωB97M-V": 1.81, "PBE0-D3(BJ)": 1.9, "r²SCAN-D4": 2.0, "B2GP-PLYP-D3(BJ)": 1.81}], "agreement": {"margin": 0.05, "all methods": {"on_each_member's_sign": {"agree": 3, "disagree": 0}, "on_each_pair's_order": {"agree": 3, "disagree": 0}}, "PBE0-D3(BJ) against ωB97M-V": {"on_each_member's_sign": {"agree": 3, "disagree": 0}, "on_each_pair's_order": {"agree": 3, "disagree": 0}, "mean_difference": 0.0733, "mean_absolute_difference_as_percent_of_the_mean_size": 6.5, "mean_absolute_difference_in_changes_between_members_as_percent_of_their_mean_size": 2.6}, "r²SCAN-D4 against ωB97M-V": {"on_each_member's_sign": {"agree": 3, "disagree": 0}, "on_each_pair's_order": {"agree": 3, "disagree": 0}, "mean_difference": 0.167, "mean_absolute_difference_as_percent_of_the_mean_size": 14.7, "mean_absolute_difference_in_changes_between_members_as_percent_of_their_mean_size": 5.8}, "B2GP-PLYP-D3(BJ) against ωB97M-V": {"on_each_member's_sign": {"agree": 3, "disagree": 0}, "on_each_pair's_order": {"agree": 3, "disagree": 0}, "mean_difference": -0.0333, "mean_absolute_difference_as_percent_of_the_mean_size": 2.9, "mean_absolute_difference_in_changes_between_members_as_percent_of_their_mean_size": 4.5}, "CCSD(T) against ωB97M-V": {"on_each_member's_sign": {"agree": 2, "disagree": 0}, "on_each_pair's_order": {"agree": 1, "disagree": 0}, "mean_difference": -0.085, "mean_absolute_difference_as_percent_of_the_mean_size": 10.7, "mean_absolute_difference_in_changes_between_members_as_percent_of_their_mean_size": 4.6}}}]}